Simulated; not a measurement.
{"step": "SiH2I2* → SiHI2* + H*", "covered_by": "CH3*, 12 in the cell, or 7.8 a nm²", "face": "NbSi₂(10-12)", "about": "Part of a network of reactions for the thermal atomic layer deposition of NbSi2 on itself. The slab was cut from the crystal at rev-vdW-DF2's lattice (a = 4.810, c = 6.607 Å), and is 7.6 Å thick, with its lowest 52% of atoms held and Si outermost. In rev-vdW-DF2 it had the lowest surface energy, by only 1 to 3%, of 24 endings of 6 low-index faces that aren't polar, each in its smallest cell, at chemical potentials midway between those of the film's equilibria with its two neighbouring solids. In rev-vdW-DF2's tests of this slab with Cl, CO and an adatom, a finer k-mesh than the energies' moved an energy of adsorption by up to 0.006 eV (0.5%), a wider cell (where the site was the same) by 0.01 eV (1.0%), and more held layers by 0.03 eV (2.5%), where the percentages are of those energies' mean size.", "method": "Plane-wave PAW DFT in our DFT code. rev-vdW-DF2 made the structures and vibrations, from starts that learned potentials proposed, and r²SCAN+rVV10, optB88-vdW and RPBE are single points on those structures. optB88-vdW is close kin to rev-vdW-DF2, so their agreement shows little. RPBE has no dispersion, so it binds large fragments too weakly, to the slab and to each other. A star marks what is adsorbed. Energies are electronic, with no zero-point energy unless they say so. PET-MAD ran with D3 dispersion. The slab is Nb27Si60, with its lowest 45 atoms held, in a cell of 1.53 nm² by 25 Å, with a dipole correction. Its k-mesh is 2×2 shifted for structures and 3×3 shifted for energies, which are extrapolated from a Gaussian smearing of 0.2 eV. Each energy had a search for lower electronic states. rev-vdW-DF2's also tested for a magnet, and the other methods have spin only where it found one. In a bond or a structure the slab's atoms are marked (s) and the layer's (l), and z is from the slab's highest atom under the layer alone. Atoms count as bonded within 1.22 times the sum of their covalent radii plus 0.1 Å, and hollows of different stacking aren't told apart. Wavenumbers are with the slab held still, so by the reduced mass the stretch of a bond to one of its atoms is too low, by up to about half where that atom is much the lighter. The layer is held still too, so the stretch of a heavy atom's bond to one of its light atoms can be several times too low. The layer's copies are spectators, and whatever the equation names is added to them. Every structure has that same count, which stay whole on the slab but are arranged anew, and its energy is taken against the layer alone, as its own search arranged it, which needn't be the lowest way. What is added can squeeze the spectators into the rest of a small cell, which can cost more than on a wide face at this coverage. Only a metal atom that is added, bare or in a complex, may bond to spectators, and not if one of its ligands is their like. Any other bond to one counts as another species, and so as another step. Whether such a layer would form, or last at a process's temperature, isn't tested here. Each reactant and product is at its lowest found, in a cell of its own with the whole layer. But SiH2I2* was sought by landing the free molecule, so a lower form may lie behind a barrier. A path may pass through such a form, and the values still count from the given one.", "the_layer_alone_in_rev-vdW-DF2": {"copies_by_their_bonds": {"C to 1 Si": 6, "C to 1 Nb and 1 Si; H to 1 Nb": 5, "C to 1 Nb": 1}, "it_rebuilds_the_face": "It moves atoms of the slab by up to about 1.5 Å."}, "search": "The learned potential PET-MAD began 18 scans and 40 guesses with the bonds half made, tried tops in 64 further arrangements of the spectators, and refined the lowest. DFT tried 2 of its lowest paths, and a lower one may exist. Moves between sites, of the spectators too, are taken to be faster than the step.", "known_errors": ["Against 15 barriers of small molecules on Ru, Rh, Ir and NiAl, derived from measurements (three are those of functionals that match molecular beams, one of them RPBE), the mean absolute error was 0.41 eV (46% of the mean size) in rev-vdW-DF2, 0.50 (55%) in r²SCAN+rVV10, 0.35 (39%) in optB88-vdW and 0.16 (18%) in RPBE. On average rev-vdW-DF2 put the 7 from the gas 0.56 eV (77%) too low, the 5 splittings on the surface 0.29 eV (31%) too low and the 3 recombinations 0.28 eV (22%) too high. In rev-vdW-DF2, 29 differences between them of over 0.2 eV (0.87 on average) were 58% off, and 86% had the right sign. So rev-vdW-DF2 missed our pass mark (0.2 eV and 25%, with differences under 50% off and 85% right in sign). RPBE met it. Trends between faces are barely tested. No measured case had a halogen, a precursor or a large ligand, or was on Mo or a silicide.", "That check is of clean faces. Among spectators only two values were checked, water's binding among O on Ru and CO's barrier to burning among O on Rh (with 0.44 of a layer, against the measured 0.5), and the mean absolute error was 0.18 eV (20% of the mean size) in rev-vdW-DF2, 0.33 (37%) in r²SCAN+rVV10, 0.18 (21%) in optB88-vdW and 0.27 (30%) in RPBE. These are too few for a pass.", "A lower arrangement may exist. A fragment that is no step's reactant has seldom had such a start.", "Of 161 random states and tops on covered faces, a search twice as long from another seed found one lower by over 0.1 eV for 29 (18%), by 1.12 eV at most, and only a higher one for 25. It found one for 1 of the 2 that had none.", "In 14 random cases with no spin in the narrower cells, VASP's r²SCAN+rVV10 gave the saddles' heights over their two ends within 0.008 eV of this program's on average (1.0% of their mean size), and 0.04 eV at worst."], "outcome": "The top is a saddle that was converged on DFT's forces, with a negative curvature along its mode. DFT relaxations from its two sides gave the structures before and after it. Those could stop at 0.05 eV/Å, so either may be a shelf and no true minimum.", "top_above_the_reactants_eV": {"covered": {"rev-vdW-DF2": 1.08, "r²SCAN+rVV10": 1.19, "optB88-vdW": 1.32, "RPBE": 2.21, "range": "1.13 eV, 78% of their mean size (0.24 eV without RPBE)"}}, "top_above_the_free_molecule_eV": {"covered": {"rev-vdW-DF2": 0.69, "r²SCAN+rVV10": 0.81, "optB88-vdW": 0.75, "RPBE": 2.39, "range": "1.70 eV, 147% of their mean size (0.12 eV without RPBE)", "signs": "agree"}}, "top_above_the_products_eV": {"covered": {"rev-vdW-DF2": 1.6, "r²SCAN+rVV10": 1.72, "optB88-vdW": 1.46, "RPBE": 1.54, "range": "0.26 eV, 16% of their mean size (0.26 eV without RPBE)"}}, "reaction_energy_eV": {"clean": {"rev-vdW-DF2": -0.19, "r²SCAN+rVV10": -0.16, "optB88-vdW": -0.18, "RPBE": -0.23}}, "rates": {"about": "By transition-state theory, at kT/h over the highest in free energy of the top and the two sides, with no tunnelling, diffusion or count of equivalent paths. Where two fragments meet, a constant is per site, and is to be multiplied by both coverages. The adsorbate's atoms vibrate harmonically on a rigid slab, with imaginary modes and those under 50 cm⁻¹ raised to that, which understates the entropy of what is loosely bound. They leave out the layer's own vibrations and the entropy of its arrangements.", "°C": [200, 300, 400], "forward": {"rev-vdW-DF2_zero_point_change_to_the_top_eV": -0.11, "rev-vdW-DF2_prefactor_over_the_top_at_300_°C_per_s": "1.4e+12", "log10_rate_constant_per_s": {"rev-vdW-DF2": [1.8, 3.7, 5.0], "r²SCAN+rVV10": [0.6, 2.6, 4.1], "optB88-vdW": [-0.8, 1.5, 3.1], "RPBE": [-10.2, -6.3, -3.5], "range": [12.0, 10.0, 8.5], "range_without_RPBE": [2.6, 2.2, 1.9]}}, "backward": {"rev-vdW-DF2_zero_point_change_to_the_top_eV": -0.07, "rev-vdW-DF2_prefactor_over_the_top_at_300_°C_per_s": "1.3e+13", "log10_rate_constant_per_s": {"rev-vdW-DF2": [-3.3, -0.3, 1.7], "r²SCAN+rVV10": [-4.6, -1.4, 0.8], "optB88-vdW": [-1.7, 0.9, 2.8], "RPBE": [-2.6, 0.2, 2.2], "range": [2.9, 2.3, 2.0], "range_without_RPBE": [2.9, 2.3, 2.0]}}, "from_the_gas": {"about": "Of an ideal gas that is trapped at every collision, and then either leaves or takes this step, on 15 sites a nm². It assumes a free way to where the path begins, which may be a ready hole in the layer, so the real chance may be orders of magnitude lower.", "collisions_per_site_and_s_at_10_Pa": [4800.0, 4400.0, 4000.0], "log10_chance_per_collision_if_the_way_in_is_free": {"rev-vdW-DF2": [-11.6, -10.3, -9.3], "r²SCAN+rVV10": [-12.9, -11.4, -10.2], "optB88-vdW": [-12.3, -10.8, -9.8], "RPBE": [-29.8, -25.3, -22.1], "range": [18.2, 15.0, 12.8], "range_without_RPBE": [1.3, 1.1, 0.9]}}}, "in_rev-vdW-DF2": {"apart": {"SiH2I2*": "it lies clear of the slab", "H*": "H to 1 Nb and 1 Si", "SiHI2*": "I to 1 Nb; Si to 2 Nb and 2 Si; H to 1 Nb"}, "along_the_path": {"before": {"eV_against_the_top_on_the_structures_mesh": -0.02, "parting_Si2–H3_Å": 1.71, "bonded": "I to 1 Si; Si to 2 Nb and 1 Si; H to 1 Nb (×2)"}, "top": {"eV_against_the_top_on_the_structures_mesh": 0.0, "parting_Si2–H3_Å": 1.93, "bonded": "I to 1 Si; Si to 2 Nb and 1 Si; H to 1 Nb (×2)"}, "after": {"eV_against_the_top_on_the_structures_mesh": -0.35, "parting_Si2–H3_Å": 3.12, "bonded": "I to 1 Si; Si to 2 Nb and 1 Si; H to 1 Nb and 1 Si; H to 1 Nb"}}, "at_the_top": {"bonds_to_the_slab_Å": {"I1–Si(s)": [3.05], "Si2–Si(s)": [2.58], "Si2–Nb(s)": [2.6, 2.79], "H3–Nb(s)": [1.85], "H4–Nb(s)": [1.97]}, "own_bonds_Å": {"I1–Si2": 2.67, "Si2–H4": 1.65, "Si2–I5": 2.64}, "bader_charge_e": -0.76, "bader_charges_e": {"I1": -0.39, "Si2": 0.96, "H3": -0.36, "H4": -0.58, "I5": -0.39}, "work_function_eV": {"the_layer_alone": 3.68, "with_it": 4.19}, "wavenumbers_cm-1": "208i 51 52 69 71 86 119 212 250 325 463 554 1223 1379 1580", "to_the_nearest_spectators_Å": ["I5–H(l) 2.58", "I1–H(l) 2.77", "I5–H(l) 2.95"], "structure_Å": "I1 0.00 0.00 2.09; Si2 -2.05 -0.75 0.55; H3 -0.91 -2.31 0.45; H4 -2.65 0.73 0.15; I5 -3.42 -0.72 2.81; Si(s) -0.14 0.09 -0.96; Nb(s) -2.62 0.62 -1.81; Nb(s) -1.17 -2.26 -1.38; H(l) -5.17 -1.49 1.08; H(l) -0.20 2.26 0.50; H(l) -5.92 0.52 1.86"}}, "notes": ["On the clean face's lowest proposed path DFT found no saddle, as it only falls towards the products, so there is no top to compare.", "SiH2I2* is bound differently on the clean face (I to 2 Nb and 1 Si; Si to 1 Si; I to 1 Nb), so the two faces' values are of unlike states.", "In RPBE the reactant lies above the free molecule at this structure, so barriers and rates from that state mean little there."], "doubts": ["The barrier to getting through the layer from the gas has no estimate here, and may be what limits this step.", "Some of these results are doubtful; see the notes after them."], "notes_on_the_results": {"doubts": ["SiH2I2*, with the layer, moves an atom of the slab by about 1.44 Å, so it doesn't simply lie on the face as that was cut.", "In rev-vdW-DF2 1 of 5 starts of SiH2I2* didn't stay as they were. The lowest of those became SiH2I* + I*, 0.80 eV above the given state, which may be short-lived.", "On PET-MAD 14 of 112 starts of SiH2I2* broke up, so it may split where it reaches the slab, as most of those starts put it in a ready hole in the layer. Its state is only the lowest that stayed whole.", "In rev-vdW-DF2 3 of 5 starts of SiH2I2* on the clean face didn't stay as they were. The lowest of those became SiHI* + H* + I*, 0.62 eV below the given state, which may be short-lived.", "On PET-MAD 29 of 112 starts of SiH2I2* on the clean face broke up, so it may split as it lands. Its state is only the lowest that stayed whole.", "H*, with the layer, moves an atom of the slab by about 1.4 Å, so it doesn't simply lie on the face as that was cut.", "SiHI2*, with the layer, moves an atom of the slab by about 2.11 Å, so it doesn't simply lie on the face as that was cut.", "In rev-vdW-DF2 2 of 5 starts of SiHI2* on the clean face didn't stay as they were. The lowest of those became SiHI* + I*, 0.64 eV below the given state, which may be short-lived.", "The top, with the layer, moves an atom of the slab by about 1.56 Å, so it doesn't simply lie on the face as that was cut."]}, "run_times": ["a search for a fragment's layers with the learned potential PET-MAD (167 atoms): 6,294 s on 16 vCPUs (AMD EPYC).", "anneals by molecular dynamics, and relaxations with a learned potential, and not DFT (135 atoms): 96 s on one shared H100.", "relaxations with a learned potential, and not DFT (135 atoms): 2 s on one shared H100.", "rev-vdW-DF2 relaxation of a slab in our DFT code, 5 runs (135 atoms): 147 to 368 s each on 16 vCPUs (AMD EPYC, Intel Xeon).", "rev-vdW-DF2 single point on a slab in our DFT code, with a search for lower electronic states, 3 runs (135 to 140 atoms): 59 to 356 s each on 16 vCPUs (AMD EPYC, Intel Xeon).", "a search for a fragment's poses with the learned potential PET-MAD (92 atoms): 843 s on 16 vCPUs (AMD EPYC).", "a search for a step's saddles with the learned potential PET-MAD, 2 runs (92 to 140 atoms): 1,039 to 3,173 s each on 16 vCPUs (AMD EPYC, Intel Xeon).", "a search for a fragment's poses among spectators with the learned potential PET-MAD (140 atoms): 1,716 s on 16 vCPUs (AMD EPYC).", "rev-vdW-DF2 search for a saddle and its ends in our DFT code, with the learned potential PET-MAD choosing the steps (140 atoms): 994 s on 16 vCPUs (Intel Xeon).", "r²SCAN+rVV10 single point on a slab in our DFT code, with a search for lower electronic states, 2 runs (135 to 140 atoms): 168 to 246 s each on 16 vCPUs (AMD EPYC).", "optB88-vdW single point on a slab in our DFT code, with a search for lower electronic states, 2 runs (135 to 140 atoms): 72 to 78 s each on 16 vCPUs (AMD EPYC).", "RPBE single point on a slab in our DFT code, with a search for lower electronic states, 2 runs (135 to 140 atoms): 64 to 154 s each on 16 vCPUs (AMD EPYC, Intel Xeon).", "rev-vdW-DF2 force constants of an adsorbate by finite differences in our DFT code (140 atoms): 1,200 s on 16 vCPUs (Intel Xeon)."]}